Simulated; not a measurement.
{"formula": "Li3SmTb2S6", "space_group": "C2/m", "property": "effective masses", "method": {"name": "r²SCAN without spin–orbit coupling or phonons, as the bare bands' conductivity masses, averaged over each edge's carriers at 300 K", "program": "Our DFT code and BoltzTraP2 26.3.1", "known_error": "We have no test with 4f electrons in the core, and in our tests against HSE06 with spin–orbit coupling, r²SCAN's mean masses were 8% off for the electrons of 12 semiconductors and 13% off for the holes of nine, which were mostly too light."}, "notes": ["A carrier's mass is the harmonic mean over directions.", "The distance to the next band is the least at one k-point, among the states within 0.1 eV of the edge.", "Real 4f levels, which are left out, can lie within the gap, and then take the place of a band edge.", "Coordinates of k are in the reciprocal axes of the conventional cell.", "The remaining notes are on the crystal's structure and ground state.", "Sm and Tb are calculated as trivalent, with their 4f electrons held in the core, so those moments and levels are left out. Their PAW files are pslibrary's, regenerated with an added f projector that was set by agreement with VASP.", "Sm's empty 4f level may really lie below the conduction band, and narrow the gap.", "The gap in r²SCAN is usually too narrow, unless a real 4f level lies inside it."], "structure": {"cell": {"a": 6.84, "b": 11.85, "c": 6.593, "beta": 110.21}, "sites": [["Li", "2a", 0, 0, 0], ["Li", "4g", 0, 0.3308, 0], ["Sm", "2d", 0, 0.5, 0.5], ["Tb", "4h", 0, 0.1665, 0.5], ["S", "4i", 0.246, 0, 0.7519], ["S", "8j", 0.2475, 0.1689, 0.2488]], "relaxed_in": "r²SCAN", "starting_structure": "a calculated one from the Alexandria database"}, "values": {"electron_mass_mₑ": 0.47, "electron_masses_by_direction_mₑ": {"along b": 0.44, "along a": 0.44, "normal to the ab plane": 0.54}, "electron_density_of_states_mass_mₑ": 1.2, "effective_density_of_conduction_states_at_300_K_per_cm3": 3.2e+19, "conduction_bottom_at": "zone-boundary point k = (0, 1, 0)", "distance_to_the_next_conduction_band_eV": 0.61, "hole_mass_mₑ": 0.96, "hole_masses_by_direction_mₑ": {"normal to the ab plane": 0.45, "along b": 2.3, "along a": 2.3}, "hole_density_of_states_mass_mₑ": 2.6, "effective_density_of_valence_states_at_300_K_per_cm3": 1e+20, "valence_top_at": "Γ", "distance_to_the_next_valence_band_eV": 0.1}, "ground_state": {"method": "r²SCAN", "program": "our DFT code", "energy_above_hull_meV_per_atom": 1, "magnetic_order_without_4f_moments": "none"}, "run_times": {"this_property": ["Our DFT code, r²SCAN single point with band energies, 5 runs (12 atoms, 36 k-points): from 10 s (bands at 76 k-points) to 16 s (bands at 320 k-points) on 16 vCPUs (Intel Xeon), summing to 64 s.", "Our DFT code, r²SCAN single point with band energies (12 atoms, 36 k-points, bands at 1 k-point): 11 s on 4 vCPUs (Intel Xeon).", "BoltzTraP2, band interpolation and Boltzmann transport (12 atoms, 6 bands, 597 irreducible k-points): 10 s on 4 vCPUs (AMD EPYC).", "Together these used 18 vCPU-minutes."]}}